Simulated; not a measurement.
{"material": "amorphous Ti₃₅Zr₆Te₅₉ oxide", "nominal_atomic_percent": {"O": 66.67, "Te": 19.67, "Ti": 11.67, "Zr": 2.0}, "how_its_cells_were_made": "The learned potential PET-MAD-S 1.6 cooled 6 melts of about 102 atoms (starting temperature 2900 to 3500 K) at 63 to 78 K/ps, with its pressure corrected to DFT's, to 45% of their starting temperature, and then to 300 K in a few ps. VASP, in r²SCAN+rVV10 without spin, then relaxed each glass's atoms and volume at 0 K. Springs kept the hot anions from pairing. So fast a quench leaves more disorder than a real glass has, and the composition may really crystallise or unmix.", "cells": 6, "density": {"method": "The volume that VASP's r²SCAN+rVV10 gave after the learned potential's quench.", "known_error": "It was 4% from the measured density (root mean square) in 45 oxide glasses and dense films.", "g_per_cm3": 4.99}, "thermal_conductivity": {"method": "Calculated by the harmonic theory of Allen and Feldman, in r²SCAN+rVV10 without spin, by our plane-wave PAW DFT code. That relaxed each cell's atoms again at its volume, to 0.003 eV/Å, and found its force constants by perturbation theory, at 500 eV and Γ. They were interpolated to 4×4×4 wavevectors, with the long-ranged forces of the Born charges. A mode's diffusivity sums its couplings to the others by the heat flux, and we gave that sum's delta function a Gaussian's standard deviation of 0.99 to 1 meV, which is four spacings of the lower half of the modes. The modes have Bose–Einstein statistics, and the structure is frozen at every temperature. Anharmonicity, the long free paths of sound waves, any electrons' heat and a film's interfaces are left out.", "known_error": "It usually reads low, and it failed its check on films. For about 55 bulk oxide glasses at room temperature, it gave a median 0.8 of the measured value, and 0.65 to 1.1 for eight in ten. About a quarter of those were measured as diffusivities, which we multiplied by our own heat capacities. For 19 oxide and nitride films the median was 0.8 too, but that range was 0.5 to 1.6, and it predicted the changes between one laboratory's films no better than assuming none. In–Zn and In–Ga–Zn oxides read 0.45 to 0.75, and no oxide of Hf or Zr could be checked. Other temperatures are nearly unchecked, and the cold values can be much lower still, as Si₃N₄'s was at 100 K.", "numerical_tests": "In tests on three to fourteen oxide cells each, other k-points, a higher cutoff or HSE06 moved the value at 300 K by under 2%. Twice the atoms moved Al₂O₃'s by 2%, and SiO₂'s by −1 ± 8%. VASP's force constants, with our own sum, agreed within 3% in two cells.", "cautions": ["Some of these results are doubtful; see the notes after them."], "at_300_k_w_per_m_k": 0.664, "its_standard_error_over_the_cells": 0.02, "by_cell_at_300_k_w_per_m_k": {"1": 0.604, "2": 0.622, "3": 0.678, "4": 0.672, "5": 0.693, "6": 0.713}, "thermal_diffusivity_at_300_k_mm2_per_s": 0.303, "by_temperature_w_per_m_k": {"100 K": 0.346, "150 K": 0.467, "200 K": 0.555, "250 K": 0.618, "300 K": 0.664, "400 K": 0.723, "500 K": 0.756, "600 K": 0.776}, "notes_on_the_results": {"cautions": ["In cells 1 and 3, some interpolated modes away from Γ are imaginary, and are left out."]}}, "minimum_thermal_conductivity": {"method": "Cahill and Pohl's formula, for comparison, with the speeds of sound from Voigt's averages of VASP's r²SCAN+rVV10 elastic constants. For those a learned potential proposed how the ions follow a strain.", "known_error": "For about 75 oxides and nitrides, the value at 300 K was a median 1.0 times the measured one, and 0.7 to 1.6 for eight in ten. Such cells' Young's moduli average about a fifth under the measured ones, so the speeds are probably a tenth low.", "longitudinal_and_transverse_speeds_km_per_s": [3.87, 2.19], "at_300_k_w_per_m_k": 0.73, "at_high_temperature_w_per_m_k": 0.78}, "thermodynamics": {"method": "Our harmonic sums over the same r²SCAN+rVV10 modes of our DFT code, at constant volume.", "known_error": "They weren't checked against measurements. They leave out anharmonicity, expansion, the glass transition and the configurational entropy.", "heat_capacity_j_per_g_k": {"100 K": 0.195, "150 K": 0.284, "200 K": 0.352, "250 K": 0.402, "300 K": 0.44, "400 K": 0.488, "500 K": 0.516, "600 K": 0.533}, "vibrational_entropy_at_300_k_j_per_k_and_mole_of_atoms": 21.3, "zero_point_energy_mev_per_atom": 66.7}, "vibrations": {"method": "Our sums over the same harmonic r²SCAN+rVV10 modes and Allen–Feldman diffusivities of our DFT code, with the cells pooled. A participation ratio is 1 where all atoms share a mode's energy equally.", "known_error": "They weren't checked against measurements. In four cells of various glasses, VASP's wavenumbers agreed within about 5 cm⁻¹ (root mean square). So small a cell describes the lowest band poorly, and overstates a localised mode's participation ratio.", "columns": ["per cent of the modes", "their mean diffusivity in mm²/s", "per cent of the conductivity at 300 K", "their mean participation ratio at Γ", "per cent of the infrared intensity at Γ, by the Born charges of every cell"], "by_wavenumber_per_cm": {"0 to 50": [3.2, 0.626, 8.5, 0.21, 0.3], "50 to 100": [9.1, 0.404, 15.7, 0.26, 1.3], "100 to 150": [8.8, 0.324, 12.1, 0.34, 2.4], "150 to 200": [9.1, 0.3, 11.2, 0.42, 4.1], "200 to 250": [8.9, 0.303, 10.7, 0.43, 6.1], "250 to 300": [8.5, 0.293, 9.4, 0.41, 7.5], "300 to 350": [7.6, 0.287, 7.8, 0.39, 9.1], "350 to 400": [6.6, 0.236, 5.2, 0.33, 7.4], "400 to 450": [6.1, 0.215, 4.1, 0.28, 7.5], "450 to 500": [5.4, 0.204, 3.1, 0.24, 8.1], "500 to 550": [4.3, 0.189, 2.2, 0.2, 7.6], "550 to 600": [3.9, 0.229, 2.1, 0.2, 9.9], "600 to 650": [4.4, 0.246, 2.3, 0.23, 11.2], "650 to 700": [3.8, 0.235, 1.7, 0.22, 6.5], "700 to 750": [3.2, 0.285, 1.6, 0.2, 3.4], "750 to 800": [3.1, 0.29, 1.4, 0.19, 4.1], "800 to 850": [2.4, 0.23, 0.8, 0.14, 1.6], "850 to 900": [1.5, 0.14, 0.2, 0.08, 1.6], "900 to 950": [0.2, 0.026, 0.0, 0.04, 0.2]}}, "dielectric_response": {"method": "Perturbation theory in r²SCAN+rVV10 by our DFT code, on a shifted 2×2×2 mesh, with the ions' part from the harmonic modes at Γ. One soft mode can dominate that part in a cell, so these are medians over every cell.", "known_error": "These weren't themselves checked against measurements. In 356 oxide cells both constants were a median 2% above those of a method in VASP, whose static constant erred by about 25% against measured oxides. That one was 1.6 to 1.8 times too high for five of nine films with much La or Zr, and only 0.4 to 0.6 of the four highest measured constants, those of Nb₂O₅, SrTa₂O₆, LaLuO₃ and a bismuth borate.", "electronic_dielectric_constant": 4.85, "static_dielectric_constant": 23.6, "mean_born_charges_e": {"O": -2.39, "Te": 4.47, "Ti": 5.24, "Zr": 5.53}}, "run_times": ["r²SCAN+rVV10 relaxation, perturbation theory with a field and Allen–Feldman sums in our DFT code, 6 runs (99 to 102 atoms): 665 to 759 s each on 16 vCPUs (AMD EPYC)."]}